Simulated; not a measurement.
{"formula": "Cs2SnI6", "space_group": "Fm-3m", "property": "lattice thermal conductivity", "of": {"temperature_K": 300}, "method": {"name": "the phonons' Boltzmann equation with three-phonon, four-phonon and isotope scattering, and wave-like tunnelling between branches, on forces from r²SCAN+rVV10", "program": "The DFT code, phono3py 4.13 and FourPhonon 1.3, with our own scripts for the force constants", "known_error": "In our tests near 300 K, some in PBEsol, crystals that were too anharmonic for this method or had imaginary modes came out at 0.3 to 4 times the measured value."}, "notes": ["Wavevectors q are in the reciprocal axes of the conventional cell.", "The values leave out spin–orbit coupling."], "caution": "Some of these results are doubtful; see the notes after them.", "structure": {"cell": {"a": 11.613}, "sites": [["Cs", "8c", 0.25, 0.25, 0.25], ["Sn", "4a", 0, 0, 0], ["I", "24e", 0.2474, 0, 0]], "relaxed_in": "r²SCAN+rVV10", "starting_structure": "a measured one from the Crystallography Open Database"}, "values": {"conductivity_W_per_m_K": null}, "ground_state": {"method": "r²SCAN+rVV10", "program": "dft", "energy_above_hull_meV_per_atom": 0, "magnetic_order": "none"}, "notes_on_the_results": {"notes": ["The conductivity isn't settled, since at 300 K the calculated widths of its phonons are on average 14.1% of their frequencies, and we trust this perturbation theory only up to 8%. The fitted force constants give no imaginary phonon.", "The solution itself came to 0.22 W/(m K), as a mean over directions. That and the figures below may be far off, and count as no values. In our tests, crystals that were too anharmonic mostly came out at 0.4 to 0.9 times their measured conductivities, but CuI at 4 times. The force constants were fitted to the forces in 56 randomly displaced supercells, without the long-range forces of Born charges, for which the crystal's gap in r²SCAN+rVV10 is too narrow.", "The heat capacity is 0.94 MJ/(m³ K). In displacements as large as classical thermal motion's, the cubic forces are 26% of the harmonic ones. The strongest bonds set that figure, which says little of a loosely held atom. Over all the modes, most of which carry little heat, the phonons' widths are on average 14.1% of their frequencies. Four-phonon collisions make 29% of the scattering of those that carry the heat.", "Half of the heat is carried by phonons below 25 cm⁻¹, and nine tenths below 159, in a spectrum that reaches 178 and whose widest gap runs from 127 to 155. Half is carried by free paths of over 2.2 nm, in modes that hold 3.0% of the heat capacity. Half is carried by phonons that are faster than 1.1 km/s, and half by those that live longer than 2.0 ps. These medians follow whichever modes still carry the heat, so more scattering can raise them.", "By frequency, in steps of 20 cm⁻¹ from zero, the shares of the heat are 38, 32, 4, 3, 4, 7, 0, 2 and 9%. By branch, counted from the lowest at each wavevector, the first 6 carry 18, 19, 11, 4, 4 and 15%, and the other 21 together 29%.", "These are the 8 modes with the largest shares of the heat on this mesh of 1,331 wavevectors, each with its number of equivalent wavevectors, its frequency, speed and lifetime, and their joint share: branch 3 at q = (1/11, 1/11, 1/11), ×8, 11 cm⁻¹, 2.3 km/s, 7.7 ps, 3.0%; branch 1 at q = (3/11, 1/11, 1/11), ×24, 10 cm⁻¹, 1.3 km/s, 9.6 ps, 2.6%; branch 1 at q = (1/11, 1/11, 1/11), ×8, 5 cm⁻¹, 1.1 km/s, 28 ps, 2.6%; branch 2 at q = (1/11, 1/11, 1/11), ×8, 5 cm⁻¹, 1.1 km/s, 28 ps, 2.6%; branch 2 at q = (3/11, 1/11, 1/11), ×24, 11 cm⁻¹, 1.3 km/s, 7.4 ps, 1.9%; branch 6 at q = (3/11, 3/11, 1/11), ×24, 25 cm⁻¹, 1.9 km/s, 3.4 ps, 1.8%; branch 6 at q = (4/11, 2/11, 0), ×24, 24 cm⁻¹, 1.8 km/s, 3.6 ps, 1.7%; branch 1 at q = (2/11, 0, 0), ×6, 7 cm⁻¹, 1.4 km/s, 17 ps, 1.6%. The modes nearest Γ also stand for the longer waves that the mesh misses, so their shares, and those of the lowest frequencies, depend on the mesh. The four-phonon rates are sampled at random, so the lifetime and share of a mode that is scattered mostly that way can be far off.", "It would be 43% higher without four-phonon scattering, 1% higher with one isotope of each element, and 1% lower by relaxation times, which treat every collision as resisting the flow. Tunnelling between modes gives 30% of it, or 0.07 W/(m K), which is left out of the shares of the heat above. Our own correction for the longest sound waves, which phono3py's mesh samples poorly, gives 5% of the conductivity. In grains of 100 nm, whose walls scatter every phonon, it is 0.21 W/(m K), or 95% as much. That includes 0.07 W/(m K) of tunnelling, which was calculated again with the walls' scattering added to the modes' widths. Of the heat in those grains, tunnelling aside, half is carried below 25 cm⁻¹ and nine tenths below 159, and the lowest three branches carry 46%. Tunnelling isn't calculated again for the mean values without four-phonon scattering and with one isotope of each element, but is held at 0.07 W/(m K).", "By the fitted force constants, the lowest optical mode at Γ is 13 cm⁻¹, with 100% of its kinetic energy on I; and the lowest mode of the waves that double the cell, at X, is 16 cm⁻¹, moving the atoms mostly across the wavevector, with 100% of its kinetic energy on I. Under 40 cm⁻¹ the fit can be off by tens of cm⁻¹, and can hide a weak instability. A mode can be low because its atoms are heavy, so these shares needn't show which atom is held most loosely.", "At 300 K its phonons are strongly damped. Heat then also shifts their frequencies, which is left out, and can change the value by a third or more.", "A separate calculation of its harmonic spectrum, by frozen waves, found no imaginary mode at its own wavevectors.", "The remaining notes are on the crystal's structure and ground state.", "In r²SCAN+rVV10, a gap as narrow as this crystal's is often half the real one, or less."]}, "run_times": {"this_property": ["Drawing of randomly displaced supercells: 1 s on 4 vCPUs (AMD EPYC).", "r²SCAN+rVV10 single point, 60 runs: from 13 s (36 atoms, 9 k-points) to 60 s (45 atoms, 18 k-points) on 16 vCPUs (AMD EPYC), summing to 28 min.", "phono3py and FourPhonon, phonon Boltzmann transport with three-phonon scattering and randomly sampled four-phonon processes, after a fit of force constants to given forces (9 atoms, 1,331 three-phonon q-points): 82 s on 16 vCPUs (AMD EPYC).", "Together these used 7.7 vCPU-hours."]}}